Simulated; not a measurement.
{"property": "adsorption energy", "adsorbate": "SiMe3(NMe2)", "adsorbate_name": "(dimethylamino)trimethylsilane", "adsorbate_formula": "C5H15NSi", "surface": "bare C54-TiSi₂(001)", "series": ["Adsorption of trimethylsilyl compounds, Me3SiX, on bare C54-TiSi₂(001), changing the group X", "Adsorption of SiMe3(NMe2) on bare silicides and aluminides, changing the compound"], "definition": "The energy of the slab with one adsorbate, less those of the relaxed clean slab and the free adsorbate, so that a negative one means binding. It has no zero-point, thermal or spin–orbit term.", "method": "Plane-wave PAW DFT, with a dipole correction and Gaussian smearing of 0.2 eV, extrapolated to none. r²SCAN+rVV10 relaxed the slabs at a cutoff of 570 eV with a shifted 2×2 mesh, and their energies are single points with a Γ-centred 3×3 mesh. rev-vdW-DF2, vdW-DF2 and optB88-vdW each relaxed the lowest structure and its references again, with no search of its own (so a looser form may be lower in it) and with the slab scaled to its own lattice, at 510 eV (570 for vdW-DF2 and optB88-vdW). The free adsorbate is in a box, at Γ with 0.01 eV of smearing, relaxed from a conformer that the learned potential OrbMol chose. The DFT code's cutoffs are the middle of a smooth edge, and its single points have its search for lower electronic states. The slab's runs have no spin.", "slab": "The slab was cut from the bulk crystal, with 4 atomic layers. The lowest 2 are held at the bulk's places. Its cell has 32 Ti and 64 Si, and one adsorbate on one side, which is 0.64 per nm².", "search": "The learned potential PET-MAD with D3 and another learned potential proposed poses from 240 starts and 48 further moves. DFT took a few steps in 10 trials, and went on to relax 4. The search was for the whole molecule, and didn't look for its reactions, whose products may lie much lower. Starts were put in contact, so a barrier may lie between the gas and a structure here.", "known_errors": "This sort of face wasn't checked against measurements. On others r²SCAN+rVV10 mostly bound small adsorbates too strongly, with mean errors of 23% for atoms, radicals and CO on bare metals, 31% for other molecules there and 41% on bare conducting compounds. Against the RPA on its own structures, on Cu, Ru, Mo and TiN, r²SCAN+rVV10 bound molecules more strongly by 0.42 eV on average (44%, in 38 cases), and atoms and radicals by 0.45 eV (12%, in 17). rev-vdW-DF2 did so by 21% and 13%. In 70 random cases, two searches that were at least as thorough as this one differed by over 0.05 eV in five (by up to 1.2 eV, or about 50%), and in a sixth only one of them found a minimum with the molecule whole. So a lower structure is missed in a few per cent or more. In 25 cases, 1.3 to 2 times the area moved the energy by 0.02 eV on average (1%), and 0.19 at most. On ten metallic faces two more held layers moved CO's and O's energies by 0.06 eV on average (2%), and by 0.13 at most.", "notes": ["This four-layer slab takes a slight (2×1) distortion, which is calculated and not a measured one.", "The energies here count from a higher, metastable form."], "adsorption_energy_eV": {"r²SCAN+rVV10": -1.13, "rev-vdW-DF2": -1.07, "vdW-DF2": null, "optB88-vdW": null}, "why_null": {"vdW-DF2": "The slab doesn't keep its form in that functional, where atoms of the clean one moved by up to 1.0 Å.", "optB88-vdW": "The slab doesn't keep its form in that functional, where atoms of the clean one moved by up to 1.1 Å."}, "agreement": "The 2 functionals agree on the sign. They span 0.06 eV, or 5% of r²SCAN+rVV10's value.", "in_r²SCAN+rVV10": {"geometry": {"about": "A bond here is a distance within 0.4 Å of the sum of two covalent radii, or 0.3 Å with H.", "binding": "Its N is bonded to 1 Ti of the surface. Within the slab 2 Si–Si and 2 Si–Ti bonds opened and 1 Si–Ti and 1 Si–Si bonds formed.", "bonds_to_the_surface": {"adsorbate N (which had bonds to 2 C and 1 Si) to surface Ti": {"ang": [2.4], "bond_index_ICOBI": [0.31]}}, "height_of_its_lowest_N_over_the_outermost_Si_and_Ti_ang": 2.63, "its_most_changed_bonds_free_and_adsorbed_ang": {"Si–N": [[1.735, 1.83]], "C–N": [[1.449, 1.491], [1.449, 1.49]]}, "angles_free_and_adsorbed_deg": {"at its bonded N": [[111.6, 120.0, 120.1], [106.5, 106.6, 107.9]]}, "largest_move_in_the_slab_but_for_H_ang": {"Si": 1.23}, "shortest_distance_to_its_periodic_images_ang": 7.41}, "parts_of_the_energy_eV": {"straining_the_slab": 0.31, "straining_the_adsorbate": 0.38, "joining_the_two_in_those_shapes": -1.82}, "rVV10's_term_within_the_whole_eV": -0.52, "bader_charges_e": {"net_on_the_adsorbate's_atoms": -0.07, "at_its_closest_bonds_before_and_after": {"adsorbate N (which had bonds to 2 C and 1 Si)": [-1.51, -1.46], "surface Ti": [1.23, 1.35]}}, "dipole_of_the_free_adsorbate_debye": 0.21, "work_function_clean_and_covered_eV": [3.84, 3.27], "d_band_centre_of_the_clean_site_from_the_fermi_level_eV": {"Ti": 0.97}, "other_relaxed_structures": [{"binding": "Its N is bonded to 1 Ti of the surface.", "closest_bonds": ["adsorbate N (which had bonds to 2 C and 1 Si) to surface Ti, 2.49 Å"], "energy_from_the_same_zero_eV": -1.12}, {"binding": "1 of its C is bonded to 1 Ti of the surface.", "closest_bonds": ["adsorbate C (which had bonds to 3 H and 1 Si) to surface Ti, 2.74 Å"], "energy_from_the_same_zero_eV": -0.97}], "structure": {"about": "In Å, from the slab's nearest atom, with z along the outward normal.", "cell_ang": [[12.547, 0.0, 0.0], [-1.763, 12.492, 0.0], [0.0, 0.0, 27.0]], "adsorbate": ["Si 0.36 -1.63 3.29", "C -1.06 -2.83 3.13", "H -1.52 -2.82 2.15", "H -0.69 -3.84 3.30", "H -1.83 -2.63 3.88", "C 2.01 -2.37 2.80", "H 1.88 -3.11 2.00", "H 2.40 -2.90 3.68", "H 2.75 -1.64 2.49", "C 0.54 -1.21 5.11", "H 1.47 -0.68 5.33", "H 0.58 -2.16 5.65", "H -0.29 -0.64 5.53", "C -1.46 0.27 2.81", "N -0.06 -0.08 2.40", "C 0.82 1.00 2.92", "H -2.16 -0.45 2.40", "H -1.70 1.26 2.42", "H -1.56 0.29 3.90", "H 1.86 0.76 2.73", "H 0.67 1.14 4.00", "H 0.58 1.94 2.42"], "nearest_atoms_of_the_slab": ["Ti 0.00 0.00 0.00", "Ti 3.23 -3.26 -0.31", "Si 0.34 -2.55 -0.33", "Si 1.72 1.98 -0.29", "Si 2.57 -0.67 -0.32", "Si -2.90 0.52 -0.33", "Si -2.84 -3.10 -0.56", "Si -0.96 2.57 -0.23", "Ti -0.97 -4.88 -0.25", "Si 1.73 -5.55 -0.28", "Si -3.55 -5.11 0.49", "Si 5.02 -1.40 -0.18", "Ti -3.63 3.00 -0.29", "Ti 0.90 4.54 -0.29", "Si -4.28 -2.90 -2.44", "Ti -4.84 -1.56 -0.29"]}}, "as_the_other_functionals_relaxed_it": {"rev-vdW-DF2": {"lattice_longer_by_percent": 0.6, "binding": "Its N is bonded to 1 Ti of the surface. Within the slab 1 Si–Si and 2 Si–Ti bonds opened and 1 Si–Si bond formed.", "bond_from_its_N_to_Ti_ang": 2.42}}, "orbital_levels_from_the_vacuum_eV": {"about": "An empty level within 1.2 eV of the vacuum is left out.", "r²SCAN+rVV10": {"free_adsorbate": {"highest_filled": -4.97}}}, "runs_below": "They are those on the slab with its adsorbate, and any that ran out of memory. The references' had like inputs, and are left out with their warnings. The first steps were stopped after six on purpose, which the DFT code can call a failure.", "run_times": ["relaxations with a learned potential, and not DFT (118 atoms): 26 s on one shared H100.", "search for poses with the learned potential PET-MAD-S 1.6.0 and D3 (118 atoms): 1,833 s on 16 vCPUs (AMD EPYC).", "r²SCAN+rVV10 first steps from several poses in the DFT code, 3 runs (118 atoms): 726 to 1,246 s each on 8 vCPUs (Intel Xeon).", "r²SCAN+rVV10 relaxation, 4 runs (118 atoms): 234 to 683 s each on 8 vCPUs (AMD EPYC).", "r²SCAN+rVV10 single point, 5 runs (118 atoms): 227 to 423 s each on 16 vCPUs (AMD EPYC).", "rev-vdW-DF2 relaxation (118 atoms): 1,088 s on 8 vCPUs (AMD EPYC).", "rev-vdW-DF2 single point (118 atoms): 111 s on 16 vCPUs (AMD EPYC).", "vdW-DF2 relaxation (118 atoms): 1,997 s on 8 vCPUs (AMD EPYC).", "vdW-DF2 single point (118 atoms): 91 s on 16 vCPUs (AMD EPYC).", "optB88-vdW relaxation (118 atoms): 1,117 s on 8 vCPUs (Intel Xeon).", "optB88-vdW single point (118 atoms): 94 s on 16 vCPUs (AMD EPYC)."]}